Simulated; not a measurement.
{"material": "amorphous SiO₂/largely crystalline HfO₂ with an oxide layer of 75% Ga and 25% Tl", "family": "dipole layers between amorphous silica and largely crystalline hafnia", "design": {"dopant": "Tl", "codopant": "Ga", "share": 75}, "added_cations_1e14_per_cm2": {"Ga": 5.44, "Tl": 1.81}, "method": "Learned potentials made this structure. NEP89 quenched the two films, and PET-MAD relaxed them, and then, with every mass set to 25 u, melted the middle of the stack at 5000 K, held it at 3200 K for 4.5 ps, cooled it to 1400 K in 9 ps and then to 100 K, and relaxed it. r²SCAN at 500 eV (PAW, Γ point, dipole correction) then relaxed it for up to 12 steps, towards 0.12 eV/Å. Atoms tagged 0 stayed where the potentials put them, and those tagged 2 moved as one body. The undoped stacks' and crystalline oxides' values were calculated beforehand in the DFT code, with the same PAW files. A threshold shift is the vacuum step of a blank, which is the same stack with a layer of HfO₂, less this stack's.", "check_against_measurements": "This method missed its check: for six elements, differences between mean shifts were 0.32 V off, where 0.25 was allowed and predicting no change gives 0.44. That supports a large change's direction, and not its size. The other quantities are unchecked. No measured shift was compared for Ga. No measured shift was compared for Tl.", "limits": "There is no silicon channel, gate metal or fixed charge, and the layer was put at the interface by hand. The potentials have no explicit long-range electrostatics. PET-MAD's energies favour large dipoles more than r²SCAN's do, so it probably exaggerates differences between layers. The slab's free faces can set its gap. The melt's height is fixed by an assumed volume for each oxide, which the added thickness mostly repeats.", "note": "This is one small glass. Its step scatters from glass to glass by 0.6 to 1.2 V, depending on the layer, so only the mean of many is a prediction. A state's shares are as the DFT code divides it among the atoms, and another division would give other shares.", "zero_of_the_shifts": "The blank only adds HfO₂ to HfO₂, which should shift nothing, yet its vacuum step lies 0.26 ± 0.05 V from that of the stack with no layer, for an unknown cause. So the zero of these shifts is unsure by about that much, and those from the blank were mostly more negative than the measured ones.", "threshold_shift_of_all_cells_V": {"mean": -0.435, "standard_error": 0.077, "cells": 125, "mean_from_the_stack_with_no_layer": -0.174}, "r2SCAN": {"vacuum_step_hafnia_less_silica_eV": -1.65, "slab_gap_eV": 4.197, "highest_filled_state_shares": {"Si": 0.0, "O": 0.95, "Hf": 0.03, "Tl": 0.0, "Ga": 0.01}, "lowest_empty_state_shares": {"Si": 0.0, "O": 0.41, "Hf": 0.56, "Tl": 0.0, "Ga": 0.03}, "threshold_shift_V": 0.402, "largest_force_left_eV_per_angstrom": 0.066, "dopants": {"Ga": {"effective_coordination_number": 3.91, "oxygen_bond_angstrom": 1.847, "share_of_its_oxygens_on_Si": 0.47, "share_of_its_oxygens_on_Hf": 0.58}, "Tl": {"effective_coordination_number": 6.0, "oxygen_bond_angstrom": 2.963, "share_of_its_oxygens_on_Si": 0.57, "share_of_its_oxygens_on_Hf": 0.57}}, "Si_O_Si_bridges": 41, "oxygens_on_one_Si": 14, "O_O_bonds": 0}, "structure_from_the_learned_potentials": {"cell_angstrom": [10.5, 10.5, 29.0], "elements": "Si O O O O O O Si O Si O O Si O Si Si O O O O O O O Si O Si Si Si O Si O O Si O Si O O O Si Si O O O O O O Si Si O O O O O O Si Si O O O O O Si Si O O O O Si O Si O Si Hf O O Hf O O Hf Hf Hf O O Hf O O Hf O O O O O O Hf Hf O O Hf O O O O O O O O Hf O O Hf O O Hf Hf O O Hf O O O O O O Hf O Hf O O O Hf O O O Hf Hf Hf Hf O O O O O Hf Hf O O Tl O Ga O O Ga Ga Ga O O O Ga O Tl O Ga", "tags": "111010101010111010011001010101100011111010010110000111001101001101000001211112221112221121212212111211121112221221221211222121111212212121212222111111111111111111", "positions_angstrom": [[4.632, 3.97, 13.166], [1.021, 0.387, 10.575], [2.434, 6.448, 15.368], [4.388, 4.452, 6.291], [0.509, 8.705, 11.82], [7.135, 4.186, 6.224], [9.525, 2.104, 10.931], [8.097, 5.47, 6.6], [4.617, 3.168, 11.743], [2.338, 1.19, 6.036], [6.119, 1.561, 10.004], [5.652, 2.505, 7.668], [5.603, 7.457, 9.852], [6.947, 6.553, 10.102], [8.07, 9.934, 16.016], [0.326, 8.301, 8.66], [5.621, 8.985, 10.452], [5.387, 7.601, 8.269], [7.51, 8.94, 7.202], [4.83, 0.566, 11.942], [0.555, 5.766, 13.983], [2.685, 3.723, 8.003], [7.8, 0.941, 7.793], [8.348, 2.974, 11.585], [9.202, 10.196, 5.647], [4.726, 1.815, 10.85], [0.176, 9.542, 5.978], [1.635, 7.058, 14.061], [9.549, 5.746, 5.899], [0.618, 1.897, 10.972], [9.223, 6.836, 11.78], [5.148, 8.707, 6.007], [6.307, 1.23, 8.44], [0.181, 9.492, 7.592], [1.586, 9.406, 10.856], [3.248, 3.776, 14.028], [9.567, 8.335, 9.681], [4.352, 6.78, 10.681], [7.341, 5.144, 9.357], [5.132, 10.328, 6.263], [6.894, 9.72, 17.094], [1.743, 5.409, 6.063], [5.978, 4.854, 8.505], [8.988, 8.568, 15.896], [0.517, 6.892, 7.87], [3.501, 1.815, 9.767], [4.129, 6.872, 12.29], [0.481, 6.482, 6.296], [0.49, 7.967, 5.51], [2.345, 2.781, 5.578], [3.814, 0.568, 5.718], [3.06, 9.402, 11.44], [1.69, 8.575, 9.477], [8.865, 4.003, 12.789], [2.765, 4.144, 6.433], [6.256, 7.944, 6.938], [4.842, 5.581, 12.952], [2.581, 6.894, 12.752], [8.501, 5.274, 8.175], [1.281, 2.324, 12.376], [6.557, 0.323, 5.6], [7.849, 10.387, 6.531], [4.648, 9.48, 11.657], [8.422, 9.424, 11.886], [1.267, 0.123, 5.406], [1.087, 2.793, 9.717], [5.297, 0.058, 7.889], [2.272, 2.344, 8.749], [1.971, 1.234, 7.619], [5.749, 4.013, 7.114], [7.004, 6.656, 6.32], [9.478, 8.354, 11.329], [10.004, 2.158, 23.159], [3.938, 5.972, 18.789], [10.343, 2.654, 18.103], [0.023, 5.08, 19.583], [7.508, 0.464, 20.013], [3.607, 3.907, 23.586], [2.164, 7.405, 22.064], [4.755, 5.655, 23.152], [9.374, 7.217, 17.546], [1.9, 0.569, 15.147], [0.338, 5.632, 17.667], [10.003, 5.657, 23.167], [6.004, 5.656, 21.567], [6.046, 0.405, 23.533], [1.42, 1.85, 19.156], [1.762, 3.881, 19.827], [8.855, 7.408, 23.594], [8.858, 3.994, 19.894], [8.858, 0.414, 23.594], [10.208, 0.614, 19.753], [8.856, 3.906, 23.589], [4.753, 9.152, 23.157], [6.849, 9.344, 19.095], [0.754, 9.15, 21.582], [5.878, 3.467, 14.039], [7.084, 4.049, 17.52], [1.034, 8.454, 14.413], [0.798, 3.909, 23.532], [6.787, 7.397, 19.791], [2.199, 8.114, 19.326], [0.456, 2.951, 15.228], [3.282, 9.154, 21.77], [10.129, 7.062, 19.583], [5.878, 4.29, 19.211], [0.321, 9.192, 19.403], [8.534, 2.158, 21.77], [0.798, 0.407, 23.532], [7.42, 7.407, 22.06], [8.178, 3.344, 15.808], [3.606, 7.405, 23.584], [10.005, 9.156, 23.169], [2.391, 6.833, 17.525], [8.533, 9.159, 21.783], [3.278, 5.656, 21.768], [8.784, 1.976, 19.527], [0.761, 2.156, 21.576], [0.722, 8.115, 17.17], [4.997, 9.922, 19.026], [0.752, 5.66, 21.58], [3.285, 2.154, 21.775], [6.047, 3.912, 23.532], [1.834, 4.427, 15.199], [3.607, 0.403, 23.588], [4.007, 3.856, 18.225], [7.556, 1.874, 12.476], [2.201, 0.198, 20.034], [8.944, 8.936, 18.598], [7.421, 0.408, 22.066], [3.472, 8.384, 17.011], [8.532, 5.658, 21.779], [6.046, 7.402, 23.528], [3.199, 9.731, 18.444], [7.418, 3.908, 22.06], [0.541, 9.785, 15.814], [4.753, 2.155, 23.164], [9.308, 0.497, 16.446], [6.007, 2.162, 21.582], [2.617, 4.613, 17.001], [0.797, 7.408, 23.542], [6.007, 9.151, 21.575], [2.169, 3.905, 22.059], [2.17, 0.404, 22.061], [10.013, 0.391, 13.941], [7.877, 5.89, 17.466], [6.143, 7.299, 15.284], [7.648, 2.229, 17.992], [7.582, 4.025, 14.226], [4.85, 8.287, 12.803], [7.365, 10.364, 14.619], [0.936, 1.53, 13.951], [5.558, 6.053, 19.72], [9.324, 5.838, 13.214], [7.944, 5.825, 14.394], [5.293, 3.763, 16.755], [1.275, 10.472, 17.775], [9.598, 2.347, 16.414], [7.69, 3.974, 10.45], [5.022, 1.12, 15.304], [3.225, 2.013, 18.289], [8.37, 0.29, 13.083]]}, "structure_after_r2SCAN": {"cell_angstrom": [10.5, 10.5, 29.0], "elements": "Si O O O O O O Si O Si O O Si O Si Si O O O O O O O Si O Si Si Si O Si O O Si O Si O O O Si Si O O O O O O Si Si O O O O O O Si Si O O O O O Si Si O O O O Si O Si O Si Hf O O Hf O O Hf Hf Hf O O Hf O O Hf O O O O O O Hf Hf O O Hf O O O O O O O O Hf O O Hf O O Hf Hf O O Hf O O O O O O Hf O Hf O O O Hf O O O Hf Hf Hf Hf O O O O O Hf Hf O O Tl O Ga O O Ga Ga Ga O O O Ga O Tl O Ga", "tags": "111010101010111010011001010101100011111010010110000111001101001101000001211112221112221121212212111211121112221221221211222121111212212121212222111111111111111111", "positions_angstrom": [[4.621, 3.941, 13.14], [1.014, 0.386, 10.51], [2.374, 6.352, 15.325], [4.388, 4.452, 6.291], [0.47, 8.741, 11.806], [7.135, 4.186, 6.224], [9.495, 2.071, 10.864], [8.097, 5.47, 6.6], [4.618, 3.164, 11.707], [2.338, 1.19, 6.036], [6.118, 1.552, 10.004], [5.652, 2.505, 7.668], [5.592, 7.447, 9.85], [6.939, 6.548, 10.108], [7.992, 9.876, 15.957], [0.326, 8.301, 8.66], [5.594, 8.973, 10.458], [5.387, 7.601, 8.269], [7.51, 8.94, 7.202], [4.811, 0.554, 11.934], [0.542, 5.648, 13.895], [2.685, 3.723, 8.003], [7.8, 0.941, 7.793], [8.327, 2.931, 11.544], [9.202, 10.196, 5.647], [4.719, 1.797, 10.838], [0.176, 9.542, 5.978], [1.585, 6.964, 14.018], [9.549, 5.746, 5.899], [0.588, 1.882, 10.927], [9.267, 6.79, 11.71], [5.148, 8.707, 6.007], [6.307, 1.23, 8.44], [0.181, 9.492, 7.592], [1.563, 9.411, 10.843], [3.236, 3.696, 13.982], [9.556, 8.342, 9.659], [4.336, 6.758, 10.66], [7.341, 5.144, 9.354], [5.132, 10.328, 6.263], [6.804, 9.66, 17.024], [1.743, 5.409, 6.063], [5.978, 4.854, 8.505], [8.882, 8.496, 15.831], [0.517, 6.892, 7.87], [3.494, 1.8, 9.761], [4.096, 6.848, 12.263], [0.481, 6.482, 6.296], [0.49, 7.967, 5.51], [2.345, 2.781, 5.578], [3.814, 0.568, 5.718], [3.025, 9.409, 11.453], [1.688, 8.556, 9.482], [8.863, 3.942, 12.753], [2.765, 4.144, 6.433], [6.256, 7.944, 6.938], [4.799, 5.558, 12.94], [2.546, 6.869, 12.716], [8.501, 5.274, 8.175], [1.223, 2.289, 12.348], [6.557, 0.323, 5.6], [7.849, 10.387, 6.531], [4.614, 9.467, 11.654], [8.36, 9.349, 11.871], [1.267, 0.123, 5.406], [1.084, 2.807, 9.708], [5.297, 0.058, 7.889], [2.272, 2.344, 8.749], [1.971, 1.234, 7.619], [5.749, 4.013, 7.114], [7.004, 6.656, 6.32], [9.459, 8.331, 11.302], [9.877, 2.073, 23.081], [3.852, 5.877, 18.697], [10.259, 2.584, 18.036], [-0.097, 5.0, 19.501], [7.409, 0.37, 19.942], [3.479, 3.822, 23.507], [2.037, 7.321, 21.986], [4.628, 5.57, 23.073], [9.28, 7.142, 17.457], [1.876, 0.423, 15.036], [0.263, 5.562, 17.599], [9.876, 5.572, 23.089], [5.877, 5.571, 21.488], [5.919, 0.32, 23.455], [1.339, 1.775, 19.066], [1.636, 3.803, 19.765], [8.728, 7.324, 23.516], [8.724, 3.911, 19.786], [8.731, 0.329, 23.515], [10.117, 0.518, 19.642], [8.729, 3.821, 23.511], [4.626, 9.068, 23.079], [6.752, 9.262, 19.017], [0.627, 9.066, 21.504], [5.872, 3.448, 14.004], [7.02, 3.95, 17.489], [0.896, 8.313, 14.392], [0.67, 3.824, 23.454], [6.67, 7.318, 19.723], [2.097, 8.005, 19.29], [0.433, 2.835, 15.191], [3.155, 9.069, 21.692], [10.006, 6.975, 19.51], [5.788, 4.196, 19.162], [0.214, 9.092, 19.327], [8.406, 2.074, 21.692], [0.671, 0.322, 23.454], [7.292, 7.323, 21.982], [8.15, 3.308, 15.773], [3.479, 7.32, 23.506], [9.878, 9.072, 23.091], [2.296, 6.736, 17.476], [8.406, 9.075, 21.704], [3.151, 5.571, 21.69], [8.685, 1.872, 19.456], [0.634, 2.072, 21.498], [0.623, 8.058, 17.148], [4.911, 9.865, 18.923], [0.625, 5.575, 21.502], [3.158, 2.07, 21.697], [5.92, 3.827, 23.454], [1.788, 4.327, 15.118], [3.48, 0.319, 23.51], [3.938, 3.761, 18.138], [7.536, 1.83, 12.429], [2.092, 0.115, 19.96], [8.829, 8.845, 18.533], [7.294, 0.324, 21.987], [3.356, 8.294, 16.967], [8.404, 5.574, 21.701], [5.919, 7.317, 23.45], [3.104, 9.641, 18.395], [7.29, 3.824, 21.982], [0.482, 9.71, 15.757], [4.626, 2.071, 23.086], [9.239, 0.418, 16.397], [5.88, 2.077, 21.503], [2.532, 4.488, 16.929], [0.67, 7.323, 23.464], [5.88, 9.067, 21.497], [2.041, 3.82, 21.981], [2.043, 0.32, 21.983], [9.949, 0.331, 13.902], [7.798, 5.801, 17.416], [6.119, 7.228, 15.208], [7.556, 2.112, 17.918], [7.574, 3.992, 14.185], [4.808, 8.26, 12.788], [7.294, 10.328, 14.564], [0.896, 1.435, 13.893], [5.46, 5.964, 19.639], [9.311, 5.777, 13.134], [7.95, 5.791, 14.336], [5.242, 3.662, 16.696], [1.226, 10.414, 17.682], [9.538, 2.265, 16.343], [7.674, 3.96, 10.436], [4.943, 1.052, 15.314], [3.149, 1.929, 18.225], [8.309, 0.236, 13.04]]}, "run_times": ["melt and quench of 2 cells with the learned potential PET-MAD, 64 runs (162 atoms): 3,101 to 7,456 s each on 4 vCPUs (AMD EPYC, Intel Xeon).", "r²SCAN relaxation, 126 runs (162 atoms): 112 to 1,014 s each on 16 vCPUs (AMD EPYC, Intel Xeon).", "HSE06 single point, 4 runs (162 atoms): 435 to 557 s each on 16 vCPUs (AMD EPYC)."]}